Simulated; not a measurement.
{"formula": "Bi2In4S9", "space_group": "P-3c1", "property": "point defect", "of": {"defect": "In on Bi's site"}, "method": {"name": "HSE06 supercell at one k-point, with the atoms held where r²SCAN left them after a search in PBEsol, and corrected for its size", "program": "VASP 6.6.1, with our DFT code for the band gap and the permittivities, and pydefect 0.10.1 for the correction"}, "notes": ["Charges from 0 to −2 were calculated, in a supercell of 90 atoms whose images lie 11.7 Å apart. There, at one mean-value k-point, away from Γ, VASP relaxed eight defect structures with PBEsol, and then, with r²SCAN, the best at each charge that the defect held. A relaxation stops, often at its first step in the second functional, once it is predicted to gain under 4 meV more in the first or 8 meV in the second, and that gain is counted. One that runs out of steps may have up to 50 meV left. The size correction (after Kumagai and Oba) uses a static permittivity of 25 to 29 by axis.", "Only the nearest neighbours are listed, so longer bonds may be left out.", "The remaining notes are on the crystal's structure and ground state.", "Without spin–orbit coupling, the gap in r²SCAN of a compound of Pb, Bi or Po can be far wider than the real one, as it is in PbTe and Bi₂Te₃.", "With spin–orbit coupling a gap in r²SCAN is usually too narrow, so it needn't be nearer the real one than the gap without."], "caution": "The crystal's structure or ground state is in some doubt; see the notes after the results.", "values": {"host_band_gap_eV": 1.95, "stable_charges": [0], "further_charges_may_be_stable": true, "transition_levels": []}, "structure": {"cell": {"a": 6.765, "c": 18.208}, "sites": [["Bi", "4c", 0, 0, 0.146], ["In", "4d", "1/3", "2/3", 0.0199], ["In", "4d", "1/3", "2/3", 0.3154], ["S", "6f", 0.32, 0, 0.25], ["S", "12g", 0.0343, 0.3829, 0.919]], "relaxed_in": "r²SCAN", "starting_structure": "a calculated one from the Alexandria database"}, "ground_state": {"method": "r²SCAN", "program": "our DFT code", "energy_above_hull_meV_per_atom": 54, "magnetic_order": "none"}, "notes_on_the_results": {"notes": ["VASP then ran HSE06 on three of the defect's structures and on the perfect cell, with the atoms held. Those are the states that were stable in r²SCAN or might become so, and the hybrid hasn't tested any other charge. The valence-band top is the perfect cell's highest level, moved by r²SCAN's step from its k-point to the true top, and the gap of 2.0 eV is HSE06's by our DFT code. These values leave out spin–orbit coupling, which narrows the ground state's gap by 0.22 eV.", "The defect is neutral at every Fermi level, with no level found in the gap. No positive state was found to be stable in the gap. No negative state was found to be stable in the gap (though the crossing (0/−1) lies only 0.13 eV inside the conduction band).", "Counting from the valence-band top, the study from r²SCAN's energies, in the same gap, has no level in the gap.", "At a charge of 0, it has 6 S at 2.61 to 2.78 Å, where Bi had 6 S at 2.75 to 2.88 Å.", "No run was made at a positive charge, since the search stops where PBEsol shows no level of the defect's own for more holes, so such a state isn't ruled out.", "The remaining notes are on the crystal's structure and ground state.", "Another structure of this formula, a measured one (COD 2107395) in space group P2_1/m, lies 48 meV per atom below the crystal.", "The ground state's band edges weren't searched for again with spin–orbit coupling, so its gap with that may be too wide."], "on_the_method": {"known_error": "This sort of defect wasn't checked systematically, but donors' levels deeper than 0.1 eV were 0.3 eV from measured ones on average, and anion vacancies' 0.5 eV."}}, "run_times": {"this_property": ["Our DFT code, r²SCAN single point (30 atoms, 36 k-points): 20 s on 4 vCPUs (AMD EPYC).", "Our DFT code, HSE06 single point with band energies (30 atoms, 36 k-points, bands at 2 k-points): 3.6 min on 32 vCPUs (AMD EPYC).", "Our DFT code, r²SCAN single point with band energies (30 atoms, 36 k-points, bands at 4 k-points): 18 s on 16 vCPUs (AMD EPYC).", "Our DFT code, r²SCAN DFPT Γ-point phonons, permittivity and Born charges with their ground state (30 atoms, 36 k-points, further k-points of its own for the field's response): 2.3 min on 16 vCPUs (AMD EPYC).", "pydefect, finite-size charge corrections, 9 runs: 2 to 3 s each on 4 vCPUs (AMD EPYC), summing to 19 s.", "Its runs, timed or not, include those on the perfect crystal, and the semilocal search for the defect's structures."]}}